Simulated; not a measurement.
{"formula": "Ag2Mg3F8", "space_group": "C2/m", "property": "refractive index and optical absorption", "method": {"name": "r²SCAN by independent particles, moved to HSE06's gap, without excitons, local fields, phonons or spin–orbit coupling", "program": "dft", "known_error": "In our tests on 54 crystals with direct gaps over 1.2 eV, it missed the refractive index measured below the gap by 3% on average, while Abbe numbers were about a quarter too high, and absorption near the edge was often only half the measured."}, "notes": ["The onsets rest on HSE06's gap, which is too narrow in such halides, and leave out excitons, which lower a real edge and so take back part of that error. In our tests on five, that gap lay from 1.5 eV under the measured edge of absorption to 0.3 above it.", "The remaining notes are on the crystal's structure and ground state.", "r²SCAN puts Cu's and Ag's filled d levels too high, so such a compound's gap is typically 1 to 2 eV too narrow, and can close."], "caution": "Some of these results are doubtful; see the notes after them.", "structure": {"cell": {"a": 11.486, "b": 6.135, "c": 5.23, "beta": 71.46}, "sites": [["Ag", "4i", 0.2755, 0, 1.1605], ["Mg", "2a", 0, 0, 0], ["Mg", "4h", 0, 0.2594, 0.5], ["F", "4i", 0.0916, 0, 0.6008], ["F", "4i", 0.3984, 0, 0.4462], ["F", "8j", 0.0969, 0.2212, 0.1163]], "relaxed_in": "r²SCAN", "starting_structure": "a calculated one from the Alexandria database"}, "values": {"refractive_index_at_long_wavelengths": 1.46, "electronic_permittivity": 2.14, "refractive_index_at_589_nm": 1.47, "birefringence_at_long_wavelengths": 0.005, "birefringence_at_589_nm": 0.006, "abbe_number": 74, "onset_of_direct_absorption_at_1_per_μm_eV": 5.34, "onset_above_band_gap_eV": 0.78, "onset_of_direct_absorption_at_10_per_μm_eV": 7.79, "direct_absorption_at_589_nm_per_μm": 0, "efficiency_of_an_ideal_solar_cell_0.5_μm_thick_by_direct_absorption_percent": 0.0}, "ground_state": {"method": "r²SCAN", "program": "dft", "energy_above_hull_meV_per_atom": 64, "magnetic_order": "none"}, "notes_on_the_results": {"notes": ["Every transition is moved up by 1.56 eV, which makes the least direct gap 4.62 eV, as in HSE06. The band gap in HSE06 is 4.56 eV, and without phonons nothing is absorbed between the two.", "The transition across r²SCAN's least direct gap, at Γ, is forbidden or nearly so: its Kane energy 2|p|²/m is under 0.01 eV. The first transition at that point whose mean Kane energy is 1 eV or more lies 2.84 eV higher.", "Direct absorption that is under 1 per μm, but can still matter in a thick piece, begins at the least direct gap of 4.62 eV.", "Some polarisation reaches 1 per μm at 5.13 eV, and at 5.71 eV all of them do, a spread of 0.58 eV. The first polarisation lies perpendicular to the bc plane and the last along c, 86° apart.", "Up to 12 eV, the mean ε₂, smoothed, has a peak of 1.2 at 9.7 eV.", "Spin–orbit coupling, which is left out, narrows the least direct gap by 0.10 eV, and may move the onsets by as much.", "The remaining notes are on the crystal's structure and ground state.", "The crystal's relaxation moved far from the starting structure."]}, "run_times": {"this_property": ["HSE06 single point with band energies (13 atoms, 32 k-points, bands at 3 k-points): 17 s on 16 vCPUs (AMD EPYC).", "r²SCAN single point with independent-particle optics, 2 runs (13 atoms, 120 k-points): 17 s (1 k-point for the optics, 21 empty bands) and 2.9 min (39 empty bands) on 4 vCPUs (AMD EPYC).", "Together these used 17 vCPU-minutes."]}}